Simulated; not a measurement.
{"material": "amorphous Ca₇₀Ti₂₀La₁₀", "nominal_atomic_percent": {"Ca": 70.0, "La": 10.0, "Ti": 20.0}, "how_its_cells_were_made": "The learned potential PET-MAD-S 1.6 cooled 6 melts of about 100 atoms (starting temperature 1600 to 1800 K) at 18 to 60 K/ps, with its pressure corrected to DFT's, to 45% of their starting temperature, and then to 300 K in a few ps. VASP, in r²SCAN at one k-point, without spin, then relaxed each glass's atoms and volume at 0 K. So fast a quench leaves more disorder than a real glass has, and the composition may really crystallise or unmix.", "caution": "Some of these results are doubtful; see the notes after them.", "cell": "Number 3 of 6. One cell's values scatter about the glass's.", "atoms_in_the_cell": {"Ca": 70, "La": 10, "Ti": 20}, "structure": {"method": "A learned potential's quench, relaxed in r²SCAN by VASP.", "cubic_cell_side_angstrom": 15.58, "positions_angstrom": {"Ca": [[9.42, 7.64, 0.99], [2.28, 14.51, 3.69], [11.25, 14.63, 10.49], [4.07, 9.9, 6.58], [4.43, 0.41, 13.97], [8.04, 15.25, 8.34], [4.82, 6.52, 10.61], [12.21, 11.26, 12.73], [12.56, 5.5, 11.15], [15.45, 7.5, 4.37], [1.59, 10.99, 4.02], [8.49, 12.0, 6.21], [14.19, 0.16, 8.54], [14.18, 14.4, 13.39], [5.51, 12.15, 9.36], [6.42, 2.78, 12.04], [11.95, 12.04, 7.92], [1.62, 7.18, 8.1], [2.02, 13.13, 7.78], [10.5, 7.84, 13.12], [12.65, 3.06, 5.63], [12.71, 9.75, 1.32], [15.04, 3.8, 8.7], [9.01, 11.17, 2.38], [12.95, 1.87, 11.84], [14.93, 3.73, 13.94], [11.17, 15.31, 6.39], [3.04, 12.6, 0.48], [7.59, 8.2, 4.28], [5.08, 11.62, 13.22], [0.93, 6.01, 11.54], [5.19, 14.09, 6.03], [13.25, 6.67, 7.37], [7.41, 8.93, 8.16], [11.96, 6.18, 3.53], [10.88, 8.77, 9.39], [5.04, 2.2, 5.52], [1.18, 0.54, 15.53], [2.56, 10.01, 10.37], [5.89, 9.14, 0.49], [14.81, 12.55, 10.21], [4.33, 0.27, 9.42], [8.85, 11.19, 14.22], [1.03, 1.32, 11.28], [14.89, 12.89, 1.45], [9.02, 11.81, 10.42], [7.07, 9.03, 11.85], [8.24, 15.01, 3.57], [9.41, 5.88, 6.55], [1.47, 1.24, 6.46], [6.92, 3.28, 8.43], [5.4, 11.64, 3.33], [14.61, 13.47, 5.59], [2.32, 4.72, 5.59], [2.41, 13.6, 11.91], [5.36, 6.17, 6.94], [1.36, 8.68, 1.13], [6.96, 14.57, 11.88], [3.18, 3.67, 9.21], [8.92, 2.52, 5.24], [10.72, 2.73, 9.0], [8.65, 5.81, 10.44], [0.45, 10.9, 13.66], [7.06, 13.93, 0.31], [15.16, 10.13, 7.19], [14.25, 7.57, 14.19], [3.23, 8.07, 13.6], [11.44, 9.53, 5.2], [14.37, 8.86, 10.59], [4.08, 7.39, 3.44]], "La": [[9.8, 3.05, 13.23], [6.99, 6.03, 14.0], [11.87, 4.9, 15.53], [11.65, 13.34, 3.54], [11.26, 13.68, 0.53], [4.8, 0.94, 2.08], [12.59, 1.36, 0.24], [14.66, 0.77, 3.31], [3.09, 3.82, 13.37], [9.75, 15.32, 13.59]], "Ti": [[13.2, 3.36, 2.46], [9.44, 1.27, 0.87], [15.29, 4.14, 3.78], [14.66, 5.74, 1.56], [4.61, 3.97, 2.66], [8.67, 4.09, 0.41], [2.07, 2.63, 3.16], [5.73, 3.53, 0.03], [7.42, 1.6, 15.16], [11.33, 0.86, 3.05], [1.38, 5.68, 15.37], [0.16, 3.37, 1.31], [10.45, 3.22, 2.38], [1.68, 5.26, 2.36], [8.82, 5.17, 3.04], [6.65, 4.89, 4.26], [2.84, 3.43, 0.72], [6.61, 5.57, 1.62], [7.39, 2.91, 2.3], [4.11, 5.71, 0.25]]}}, "density": {"method": "The volume that VASP's r²SCAN gave after the learned potential's quench.", "known_error": "Against 31 measured amorphous metals it was 3% high on average, and its root-mean-square error in a change was 9%.", "g_per_cm3": 2.26}, "resistivity": {"method": "Calculated by the Kubo–Greenwood formula, in r²SCAN without spin, by our plane-wave PAW DFT code, at 500 eV on a shifted 3×3×3 mesh. The formula's delta function is broadened to a half-width of 0.1 eV at 1/e of its height. The conductivity is averaged over the axes. The structure is VASP's relaxed one, with no thermal motion, so the temperature enters only by the Fermi function. Spin–orbit coupling, localisation beyond the cell, and a real sample's impurities, voids and surfaces are left out.", "known_error": "It narrowly missed our bar on 93 measured amorphous metals with under 40% of Mn, Fe and Co. It was about 10% low on average, and the root-mean-square error of the logarithm was 26% (32% among films), against 53% for one constant. By a split made afterwards, the 71 that are based on transition metals give 21% against 28%, with 83% of clearly different pairs in the right order, where our bar is 85%. All ten that measure over 300 µΩ cm came out at 0.4 to 0.7 of that. Only one of the 93 held nitrogen, and none was a boride or phosphide of an early transition metal.", "at_300_k_microohm_cm": 117.0, "at_other_broadenings_microohm_cm": {"0.05 eV": 115.0, "0.2 eV": 127.0, "0.4 eV": 159.0}, "notes_on_the_results": {"cautions": ["Among the checked alloys that were calculated at 100 to 200 µΩ cm, one constant did as well as this method (22%), so a small difference from another such alloy may not be real."]}}, "density_of_states": {"method": "Our sums over the same levels, in r²SCAN without spin, by our plane-wave PAW DFT code, each broadened by exp(−x²/s²) with s = 0.15 eV, and counting both spins.", "known_error": "It wasn't checked against measurements. A measured Sommerfeld coefficient is larger than the bare one, by the electrons' coupling to vibrations and spins.", "at_the_fermi_level_per_ev_and_atom": 1.3}, "notes_on_the_results": {"caution": ["Some or all of this alloy's cells have partly unmixed, into domains about as wide as a cell. So the values can depend on the cell's size, and needn't be a uniform glass's."]}, "run_times": ["r²SCAN ground state and Kubo–Greenwood sums in our DFT code (100 atoms): 373 s on 60 vCPUs (Intel Xeon)."]}